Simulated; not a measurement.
{"formula": "NiIr4In5", "space_group": "P4/mmm", "property": "optical response and colour of a metal", "method": {"name": "r²SCAN", "program": "dft", "known_error": "In our tests on 21 metals, its reflectance near 633 nm missed the measured one by 4 percentage points in the median, but by 19 to 28 in copper, TiN and AuAl₂, and in an earlier test by 38 in VN."}, "notes": ["The spectrum is that of independent particles, without local fields or spin–orbit coupling. The free electrons' damping isn't calculated, but taken as 0.1 eV. The transitions between bands are smeared by 0.1 eV, and their lifetimes, which would smooth peaks and dips, are left out.", "A reflectance is a flat surface's at normal incidence, and the colour is that of its mirror reflection in daylight. They and ε are means over polarisations. The film is free-standing and has that mean ε, and the sunlight is AM1.5G. The sphere is far smaller than the wavelength, and a value for a range is a mean over photon energy.", "The lowest plasmon is taken as the first energy at which ε₁ rises through zero with an ε₂ under 2, or under 5 if that zero is sharp. The strongest peak of energy loss can lie far higher. Over 8 eV ε₁ often grazes zero, so the plasmon can be many eV wide, and another zero could have counted. Its energy hasn't been tested against measurement."], "values": {"unscreened_plasma_energy_of_free_electrons_eV": 5.4, "least_unscreened_plasma_energy_over_polarisations_eV": 5.07, "polarisation_of_plasmon_and_onset": "along c", "lowest_plasmon_eV": 14.69, "interband_onset_eV": null, "reflectance_percent": {"450 nm": 41, "550 nm": 45, "633 nm": 51, "650 nm": 53}, "permittivity_at_633_nm": {"ε1": -0.73, "ε2": 13}, "interband_ε2": {"0.5 eV": 52, "0.75 eV": 32, "1 eV": 18, "1.25 eV": 18, "1.5 eV": 15, "2 eV": 12, "3 eV": 11, "5 eV": 8.9}, "plasmonic_quality_−ε1/ε2_at_633_nm": 0.06, "colour_CIELAB": {"L*": 73, "a*": 3, "b*": 5, "C*": 6}, "sunlight_absorbed_by_an_opaque_piece_percent": 42, "daylight_through_a_10_nm_film_percent": 35, "width_of_hyperbolic_range_eV": 0.0, "absorption_of_a_small_sphere_in_water_um2_per_um3": {"400 to 700 nm": 19, "700 to 1350 nm": 6.5}, "mean_interband_ε2_from_800_to_2500_nm": 25}, "structure": {"cell": {"a": 3.078, "c": 17.364}, "sites": [["Ni", "1a", 0, 0, 0], ["Ir", "2g", 0, 0, 0.1934], ["Ir", "2g", 0, 0, 0.3979], ["In", "1d", 0.5, 0.5, 0.5], ["In", "2h", 0.5, 0.5, 0.0933], ["In", "2h", 0.5, 0.5, 0.2964]], "relaxed_in": "r²SCAN", "starting_structure": "a guess, made by putting other elements into a known structure and scaling its cell"}, "ground_state": {"method": "r²SCAN", "program": "dft", "energy_above_hull_meV_per_atom": 77, "magnetic_order": "none"}, "notes_on_the_results": {"notes": ["The free electrons' plasma energy is 5.40 eV (5.1 across c and 6.0 along c). The plasmon is given for light polarised along c, where the crystal conducts best. That polarisation's ε₁ first rises through zero at 2.41 eV, but with an ε₂ of 8.6 that is too damped to count as a plasmon. The lowest zero that is sharp, or has little loss, is the plasmon at 14.69 eV.", "Up to 8 eV, the mean ε₂ of the transitions between bands has a local peak of 12 at 6.0 eV. For light polarised along c, the ε₂ of the transitions between bands is already over 1 at 0.3 eV, the lowest energy that is looked at, so no onset is given. A clear window, in which it stays under 1 just above the plasmon, is looked for only where the plasmon lies under 5 eV.", "At 633 nm, by axis, ε is 2.1 + 15i across c and −6.4 + 8.3i along c. Depending on the polarisation, it reflects 47% across c and 60% along c, a contrast of 13 points.", "The absorption of a small sphere of it in water has no strong, clear peak between 0.5 and 5 eV, but rises to 39 μm² per μm³ by 5 eV. The sphere's plasmon needs ε₁ near −3.5 and a small ε₂.", "From 1.61 eV to 2.40 eV, ε₁ is negative for one polarisation and positive for another, and that is the widest of several such stretches. But to count as hyperbolic it has to be larger in size than ε₂ in both, and no such range is 0.05 eV wide. Within that stretch it comes nearest at 2.28 eV, where ε is 2.2 + 14i across c and −1.3 + 8.6i along c."]}, "run_times": {"this_property": ["r²SCAN single point with independent-particle optics (10 atoms, 392 k-points, 153 bands, k·p interpolation between the k-points): 2.0 min on 4 vCPUs (AMD EPYC)."]}}